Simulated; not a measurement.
{"formula": "LaIr2As2", "space_group": "P4/nmm", "property": "shifts of the vibrations at Γ with pressure", "method": {"name": "harmonic modes at Γ, from force constants by perturbation theory in r²SCAN, in cells with 2% less and more volume, with the shape and atoms relaxed", "program": "The DFT code, with our own scripts for the modes and their slopes", "known_error": "In our only test on a metal, Sb, the slope was nearly twice the measured one, while in 14 insulators without moments, half of 62 measured slopes, all under 10 cm⁻¹ per GPa, were met within 0.4."}, "notes": ["A Grüneisen parameter is −d ln ν/d ln V, and a slope is that times the frequency over the bulk modulus, both at zero pressure and 0 K.", "In our tests, two codes' Grüneisen parameters differed by up to 0.15 for lines above 170 cm⁻¹, and mostly by up to 0.4 for those from 90 to 150, and none under 90 was compared. For a line near 90 cm⁻¹ that pressure softens fast, they were −5.9 and −4.4.", "In our tests on 20 non-magnetic metals in r²SCAN, 1.5 times the k-points along each axis changed the highest line's Grüneisen parameter by 3% or less in 18, and by 10 and 14% in the other two.", "The k-points can move a metal's low modes far: in our tests a denser mesh raised one by half in one metal, and made a large imaginary one real in another.", "The values leave out spin–orbit coupling."], "caution": "Some of these results are doubtful; see the notes after them.", "values": {"highest_mode_slope_cm-1_per_GPa": 4.5, "highest_mode_gruneisen_parameter": 2.75, "least_gruneisen_parameter_of_modes_from_50_cm-1": 0.8, "modes": [{"frequency_cm-1": 63, "symmetry": "Eu", "allowed_in": "infrared", "gruneisen_parameter": 2.2, "slope_cm-1_per_GPa": 0.9, "kinetic_energy_and_motion": "Ir 84%, As 15%"}, {"frequency_cm-1": 84, "symmetry": "B1g", "allowed_in": "Raman", "gruneisen_parameter": 4.0, "slope_cm-1_per_GPa": 2.1, "kinetic_energy_and_motion": "Ir 100%"}, {"frequency_cm-1": 91, "symmetry": "Eg", "allowed_in": "Raman", "gruneisen_parameter": 2.2, "slope_cm-1_per_GPa": 1.2, "kinetic_energy_and_motion": "La 68%, Ir 17%"}, {"frequency_cm-1": 105, "symmetry": "Eg", "allowed_in": "Raman", "gruneisen_parameter": 3.6, "slope_cm-1_per_GPa": 2.3, "kinetic_energy_and_motion": "Ir 76%, La 21%"}, {"frequency_cm-1": 108, "symmetry": "A2u", "allowed_in": "infrared", "gruneisen_parameter": 2.7, "slope_cm-1_per_GPa": 1.8, "kinetic_energy_and_motion": "Ir 85%"}, {"frequency_cm-1": 109, "symmetry": "Eu", "allowed_in": "infrared", "gruneisen_parameter": 2.9, "slope_cm-1_per_GPa": 1.9, "kinetic_energy_and_motion": "La 60%, Ir 26%"}, {"frequency_cm-1": 116, "symmetry": "A1g", "allowed_in": "Raman", "gruneisen_parameter": 2.6, "slope_cm-1_per_GPa": 1.9, "kinetic_energy_and_motion": "La 97%"}, {"frequency_cm-1": 123, "symmetry": "Eg", "allowed_in": "Raman", "gruneisen_parameter": 0.8, "slope_cm-1_per_GPa": 0.6, "kinetic_energy_and_motion": "Ir 80%, As 17%"}, {"frequency_cm-1": 125, "symmetry": "A2u", "allowed_in": "infrared", "gruneisen_parameter": 2.2, "slope_cm-1_per_GPa": 1.7, "kinetic_energy_and_motion": "La 69%, Ir 28%"}, {"frequency_cm-1": 134, "symmetry": "A1g", "allowed_in": "Raman", "gruneisen_parameter": 2.2, "slope_cm-1_per_GPa": 1.8, "kinetic_energy_and_motion": "Ir 92%"}, {"frequency_cm-1": 162, "symmetry": "Eu", "allowed_in": "infrared", "gruneisen_parameter": 2.5, "slope_cm-1_per_GPa": 2.5, "kinetic_energy_and_motion": "As 76%, La 18%; stretches Ir–As"}, {"frequency_cm-1": 176, "symmetry": "Eg", "allowed_in": "Raman", "gruneisen_parameter": 2.61, "slope_cm-1_per_GPa": 2.8, "kinetic_energy_and_motion": "As 82%; stretches Ir–As"}, {"frequency_cm-1": 183, "symmetry": "B1g", "allowed_in": "Raman", "gruneisen_parameter": 1.92, "slope_cm-1_per_GPa": 2.2, "kinetic_energy_and_motion": "As 100%"}, {"frequency_cm-1": 219, "symmetry": "A2u", "allowed_in": "infrared", "gruneisen_parameter": 3.0, "slope_cm-1_per_GPa": 4.0, "kinetic_energy_and_motion": "As 79%, Ir 20%; stretches Ir–As"}, {"frequency_cm-1": 238, "symmetry": "Eu", "allowed_in": "infrared", "gruneisen_parameter": 1.66, "slope_cm-1_per_GPa": 2.4, "kinetic_energy_and_motion": "As 73%, Ir 27%; stretches Ir–As"}, {"frequency_cm-1": 241, "symmetry": "A2u", "allowed_in": "infrared", "gruneisen_parameter": 1.37, "slope_cm-1_per_GPa": 2.0, "kinetic_energy_and_motion": "As 87%; stretches Ir–As"}, {"frequency_cm-1": 262, "symmetry": "Eg", "allowed_in": "Raman", "gruneisen_parameter": 1.78, "slope_cm-1_per_GPa": 2.9, "kinetic_energy_and_motion": "As 83%, Ir 16%; stretches Ir–As"}, {"frequency_cm-1": 266, "symmetry": "A1g", "allowed_in": "Raman", "gruneisen_parameter": 2.75, "slope_cm-1_per_GPa": 4.5, "kinetic_energy_and_motion": "As 94%; stretches Ir–As"}], "bulk_modulus_GPa": 163, "percent_change_of_axes_for_1_percent_of_volume": {"a": 0.37, "c": 0.27}}, "structure": {"origin_choice": 2, "cell": {"a": 4.318, "c": 10.017}, "sites": [["La", "2c", 0.25, 0.25, 0.2544], ["Ir", "2a", 0.75, 0.25, 0], ["Ir", "2c", 0.25, 0.25, 0.616], ["As", "2b", 0.75, 0.25, 0.5], ["As", "2c", 0.25, 0.25, 0.8615]], "relaxed_in": "r²SCAN", "starting_structure": "a calculated one from the Materials Project"}, "ground_state": {"method": "r²SCAN", "program": "dft", "energy_above_hull_meV_per_atom": 9, "magnetic_order": "none"}, "notes_on_the_results": {"notes": ["If it's really a metal, free electrons largely hide the infrared lines.", "A separate calculation of its harmonic spectrum, by frozen waves, found no imaginary mode at its own wavevectors."]}, "run_times": {"this_property": ["r²SCAN relaxation in a fixed cell, 7 runs (10 atoms, 486 k-points): from 11 s (4 steps) to 17 s (5 steps) on 16 vCPUs (AMD EPYC), summing to 99 s.", "r²SCAN DFPT Γ-point phonons with their ground state, 3 runs (10 atoms, 486 k-points): 8.5 to 9.0 min each on 16 vCPUs (AMD EPYC), summing to 26 min.", "Together these used 7.5 vCPU-hours."]}}